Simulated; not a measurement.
{"formula": "PtHI", "space_group": "Ama2", "property": "orbital make-up of the electronic states", "method": {"name": "r²SCAN+rVV10, with Löwdin's projections of the states", "program": "our DFT code", "known_error": "In our tests on 61 crystals, our DFT code and VASP agreed within 0.05 eV on a centre and 1 point on a share nine times in ten, but another choice of orbitals often changes a share by 10 to 60% of itself, and typically moves a centre by 0.1 eV, or by 0.3 for an early metal's d and 0.7 for a metal's p."}, "notes": ["Our DFT code projects the states on free atoms' orbitals, made orthogonal by Löwdin's method, and our own script averages over energy, so counts and shares are approximate.", "A shell's centre is the mean energy of the middle 80% of its filled states, over all its element's atoms, and its marks are the means around their 10% and 90% points. Its count includes its share of the bonds, so a formally empty shell has one too.", "Energies are from the valence-band top, and states are counted down to −12 eV, or −17 for I 5p. A shell may have gaps between its marks, so its centre is a mean and needn't be a level. Weight in a distant band can pull a mark far out, and the centre too.", "The shares of the highest filled and the lowest empty state are means over any states that are degenerate with them. Those within 0.3 eV can differ, since a flatter band nearby can outweigh that state.", "The rest of the states lies in shells that aren't named, such as most elements' outer s, or in no orbital, as between the atoms. Most metals' empty p shells aren't projected on, so their neighbours' counts and shares take in part of that weight.", "These states are calculated without spin–orbit coupling, which would split I 5p and Pt 5d.", "The remaining notes are on the crystal's structure and ground state.", "In our tests on compounds of Rh, Ir, Pd, Pt or Au with oxygen or a halogen, the gap in r²SCAN+rVV10 was typically 30 to 50% narrower than HSE06's, which may itself be too wide.", "With spin–orbit coupling a gap in r²SCAN+rVV10 is usually too narrow, so it needn't be nearer the real one than the gap without."], "values": {"filled_shells": {"Pt 5d": {"electrons_per_atom": 8.9, "centre_eV": -2.48, "lower_mark_eV": -5.6, "upper_mark_eV": -0.8}, "H 1s": {"electrons_per_atom": 1.0, "centre_eV": -6.15, "lower_mark_eV": -7.9, "upper_mark_eV": -1.8}, "I 5p": {"electrons_per_atom": 5.1, "centre_eV": -2.71, "lower_mark_eV": -4.8, "upper_mark_eV": -0.5}}, "shares_within_0.3_eV_of_the_valence_band_top_percent": {"I 5p": 58, "Pt 5d": 38, "H 1s": 1, "the rest": 2}, "shares_within_0.3_eV_of_the_conduction_band_bottom_percent": {"Pt 5d": 48, "I 5p": 35, "H 1s": 8, "the rest": 9}, "shares_of_the_highest_filled_state_percent": {"I 5p": 70, "Pt 5d": 26, "H 1s": 2, "the rest": 2}, "shares_of_the_lowest_empty_state_percent": {"Pt 5d": 40, "H 1s": 21, "I 5p": 19, "the rest": 21}}, "structure": {"cell": {"a": 3.914, "b": 15.918, "c": 4.11}, "sites": [["Pt", "4b", 0.25, 0.0578, 0], ["H", "4a", 0, 0, 0.2522], ["I", "4b", 0.25, 0.3405, 0.3353]], "relaxed_in": "r²SCAN+rVV10", "starting_structure": "a calculated one from the Open Quantum Materials Database"}, "ground_state": {"method": "r²SCAN+rVV10", "program": "our DFT code", "energy_above_hull_meV_per_atom": 13, "magnetic_order": "none"}, "notes_on_the_results": {"notes": ["The remaining notes are on the crystal's structure and ground state.", "The crystal's relaxation began in space group Pm with 6 atoms in the primitive cell, and ended within 0.03 Å of the higher symmetry of space group Ama2."]}, "run_times": {"this_property": ["Our DFT code, r²SCAN+rVV10 single point with density of states (6 atoms, 196 k-points, 1,372-point k-mesh for the density of states): 30 s on 16 vCPUs (Intel Xeon)."]}}